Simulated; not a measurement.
{"material": "amorphous SiO₂/largely crystalline HfO₂ with an oxide layer of 50% Rb and 50% Tb", "family": "dipole layers between amorphous silica and largely crystalline hafnia", "design": {"dopant": "Rb", "codopant": "Tb", "share": 50}, "added_cations_1e14_per_cm2": {"Rb": 3.63, "Tb": 3.63}, "method": "Learned potentials made this structure. NEP89 quenched the two films, and PET-MAD relaxed them, and then, with every mass set to 25 u, melted the middle of the stack at 5000 K, held it at 3200 K for 4.5 ps, cooled it to 1400 K in 9 ps and then to 100 K, and relaxed it. r²SCAN in our DFT code at 500 eV (PAW, Γ point, dipole correction) then relaxed it for up to 12 steps, towards 0.12 eV/Å. Atoms tagged 0 stayed where the potentials put them, and those tagged 2 moved as one body. The undoped stacks' and crystalline oxides' values were calculated beforehand in our DFT code, with the same PAW files. A threshold shift is the vacuum step of a blank, which is the same stack with a layer of HfO₂, less this stack's. The learned potential is poor for open 4f shells, so it melted Y in place of Tb, and only the DFT relaxation tells the two apart. There Tb is trivalent, with its 4f electrons held in the core, so their levels are left out of the gap.", "check_against_measurements": "This method missed its check: for six elements, differences between mean shifts were 0.32 V off, where 0.25 was allowed and predicting no change gives 0.44. That supports a large change's direction, and not its size. The other quantities are unchecked. No measured shift was compared for Rb. No measured shift was compared for Tb.", "limits": "There is no silicon channel, gate metal or fixed charge, and the layer was put at the interface by hand. The potentials have no explicit long-range electrostatics. PET-MAD's energies favour large dipoles more than r²SCAN's do, so it probably exaggerates differences between layers. The slab's free faces can set its gap. The melt's height is fixed by an assumed volume for each oxide, which the added thickness mostly repeats.", "note": "This is one small glass. Its step scatters from glass to glass by 0.6 to 1.2 V, depending on the layer, so only the mean of many is a prediction. A state's shares are as our DFT code divides it among the atoms, and another division would give other shares.", "caution": "Some of these results are doubtful; see the notes after them.", "zero_of_the_shifts": "The blank only adds HfO₂ to HfO₂, which should shift nothing, yet its vacuum step lies 0.26 ± 0.05 V from that of the stack with no layer, for an unknown cause. So the zero of these shifts is unsure by about that much, and those from the blank were mostly more negative than the measured ones.", "threshold_shift_of_all_cells_V": {"mean": -1.155, "standard_error": 0.095, "cells": 125, "mean_from_the_stack_with_no_layer": -0.887}, "r2SCAN": {"vacuum_step_hafnia_less_silica_eV": -1.182, "slab_gap_eV": 3.743, "highest_filled_state_shares": {"Si": 0.04, "O": 0.95, "Hf": 0.0, "Rb": 0.01, "Tb": 0.0}, "lowest_empty_state_shares": {"Si": 0.0, "O": 0.4, "Hf": 0.59, "Rb": 0.0, "Tb": 0.0}, "threshold_shift_V": 0.561, "largest_force_left_eV_per_angstrom": 0.806, "dopants": {"Rb": {"effective_coordination_number": 6.42, "oxygen_bond_angstrom": 2.94, "share_of_its_oxygens_on_Si": 0.92, "share_of_its_oxygens_on_Hf": 0.17}, "Tb": {"effective_coordination_number": 4.87, "oxygen_bond_angstrom": 2.236, "share_of_its_oxygens_on_Si": 0.38, "share_of_its_oxygens_on_Hf": 0.62}}, "Si_O_Si_bridges": 44, "oxygens_on_one_Si": 9, "O_O_bonds": 0}, "structure_from_the_learned_potentials": {"cell_angstrom": [10.5, 10.5, 30.0], "elements": "Si O O Si Si O O O O Si O O O Si O Si O Si O O O O Si O Si Si Si Si O O Si O O O Si Si Si Si O O O O Si O O O Si O O O O O O O O Si O O O O O O O O O Si O Si O Si O Si O O O Hf O O Hf O Hf Hf Hf O O Hf Hf O Hf O O O Hf O Hf O O O O O Hf Hf O O Hf O Hf O O O O O O Hf Hf O O Hf O O O O O Hf O Hf O O O Hf O Hf O O O Hf Hf O O Hf O O O O Rb O O O O O O Tb Rb Tb O Rb O Tb Rb Tb", "tags": "0111101011101010110111000111001100110100100001010011111111011110001000012122112121212112222112111121222122111121111221221211222222122112121121211111111111111111", "positions_angstrom": [[6.169, 8.598, 8.825], [0.588, 2.354, 16.502], [9.591, 2.931, 10.445], [9.043, 9.336, 9.844], [7.92, 6.1, 12.886], [3.147, 6.063, 7.066], [10.494, 5.297, 10.05], [7.966, 6.501, 6.322], [5.468, 7.952, 10.144], [5.402, 7.692, 11.731], [9.151, 7.149, 13.221], [3.481, 0.656, 8.486], [7.646, 5.336, 14.241], [1.668, 5.991, 7.756], [5.073, 9.141, 12.41], [1.436, 3.488, 6.457], [1.019, 6.702, 14.259], [0.735, 0.764, 16.198], [7.749, 8.847, 9.016], [1.876, 4.744, 17.138], [1.358, 0.61, 14.614], [3.685, 6.446, 14.613], [9.06, 3.06, 6.802], [9.16, 4.525, 7.447], [2.323, 1.757, 8.673], [9.647, 4.478, 11.08], [3.937, 5.489, 13.224], [9.96, 8.197, 12.29], [2.502, 4.258, 5.444], [5.231, 5.897, 5.666], [0.176, 6.971, 9.718], [2.385, 5.058, 12.861], [0.892, 1.212, 9.195], [1.892, 6.64, 9.236], [1.787, 10.014, 13.482], [0.586, 3.971, 16.478], [6.396, 6.218, 6.81], [2.386, 7.423, 14.773], [6.425, 4.864, 7.747], [9.197, 1.808, 7.836], [6.722, 7.09, 12.383], [5.918, 7.503, 7.665], [6.14, 3.351, 7.17], [2.119, 2.193, 7.121], [5.834, 2.175, 8.24], [2.93, 2.836, 9.651], [3.899, 4.96, 6.093], [2.79, 0.072, 12.29], [10.445, 3.09, 5.862], [4.702, 3.563, 6.421], [10.42, 4.48, 12.546], [4.999, 0.765, 10.652], [8.216, 5.098, 11.578], [0.782, 4.221, 14.866], [4.862, 4.282, 13.432], [4.473, 0.188, 12.113], [5.027, 0.872, 13.452], [10.444, 8.675, 9.394], [7.493, 2.953, 6.287], [2.306, 7.66, 16.351], [4.221, 6.638, 12.068], [0.397, 7.291, 11.359], [9.796, 0.07, 16.44], [9.209, 6.753, 8.654], [0.376, 6.528, 6.835], [5.028, 0.92, 8.904], [9.043, 0.469, 9.96], [9.854, 1.72, 9.318], [5.696, 10.062, 8.404], [9.309, 6.097, 7.205], [1.32, 4.409, 7.817], [0.95, 5.163, 13.588], [7.494, 10.123, 22.739], [7.464, 8.865, 18.723], [2.241, 2.387, 24.504], [5.745, 3.759, 23.029], [7.513, 3.467, 18.943], [0.736, 8.524, 18.728], [3.996, 6.342, 24.132], [2.324, 8.76, 20.835], [2.244, 3.757, 23.031], [5.674, 9.895, 18.955], [9.244, 9.009, 23.031], [5.702, 8.76, 20.807], [5.747, 5.197, 24.555], [7.578, 2.154, 20.47], [0.442, 7.46, 20.473], [7.493, 7.597, 22.547], [0.496, 6.344, 24.132], [0.492, 7.596, 22.547], [9.244, 7.638, 24.505], [3.906, 5.91, 18.907], [2.323, 9.865, 18.962], [5.746, 10.447, 24.554], [2.214, 4.696, 19.293], [6.012, 0.954, 20.21], [0.461, 5.97, 18.994], [9.219, 3.547, 20.949], [2.242, 7.637, 24.507], [6.171, 10.38, 17.009], [2.244, 9.008, 23.033], [7.496, 6.344, 24.131], [3.989, 7.596, 22.548], [9.27, 8.679, 20.936], [0.495, 1.094, 24.129], [0.494, 10.122, 22.741], [0.357, 2.088, 20.48], [5.83, 6.252, 20.489], [4.044, 8.515, 18.678], [9.717, 4.799, 16.953], [0.491, 2.345, 22.545], [9.192, 6.214, 20.657], [0.452, 3.444, 19.032], [9.228, 4.76, 19.241], [7.598, 7.525, 20.32], [9.244, 10.447, 24.555], [3.988, 2.345, 22.546], [5.79, 4.723, 19.135], [0.496, 4.873, 22.742], [2.245, 10.446, 24.555], [2.304, 3.396, 20.899], [5.742, 2.389, 24.5], [2.232, 6.203, 20.713], [3.997, 7.314, 20.461], [2.247, 5.196, 24.556], [3.995, 1.095, 24.13], [9.242, 2.389, 24.501], [3.995, 4.872, 22.741], [5.742, 7.638, 24.503], [9.245, 3.759, 23.029], [3.992, 0.59, 18.898], [7.495, 1.095, 24.128], [3.994, 10.121, 22.741], [9.205, 1.093, 20.074], [3.988, 3.426, 18.909], [5.744, 9.009, 23.03], [4.01, 2.068, 20.337], [7.49, 2.348, 22.544], [5.688, 3.433, 20.871], [8.127, 9.497, 16.669], [9.246, 5.197, 24.555], [7.644, 6.023, 18.676], [7.496, 4.874, 22.739], [6.001, 7.738, 16.062], [7.898, 1.247, 12.643], [8.816, 8.976, 11.438], [7.594, 9.813, 14.796], [1.934, 0.912, 20.202], [5.666, 5.05, 17.101], [0.396, 9.344, 13.005], [2.746, 8.852, 14.123], [4.314, 6.765, 16.947], [4.316, 2.823, 15.836], [5.579, 9.645, 14.915], [1.847, 0.134, 17.163], [4.296, 5.031, 9.784], [8.942, 7.696, 16.487], [0.36, 7.031, 17.128], [1.888, 2.561, 11.953], [7.502, 6.003, 16.27]]}, "structure_after_r2SCAN": {"cell_angstrom": [10.5, 10.5, 30.0], "elements": "Si O O Si Si O O O O Si O O O Si O Si O Si O O O O Si O Si Si Si Si O O Si O O O Si Si Si Si O O O O Si O O O Si O O O O O O O O Si O O O O O O O O O Si O Si O Si O Si O O O Hf O O Hf O Hf Hf Hf O O Hf Hf O Hf O O O Hf O Hf O O O O O Hf Hf O O Hf O Hf O O O O O O Hf Hf O O Hf O O O O O Hf O Hf O O O Hf O Hf O O O Hf Hf O O Hf O O O O Rb O O O O O O Tb Rb Tb O Rb O Tb Rb Tb", "tags": "0111101011101010110111000111001100110100100001010011111111011110001000012122112121212112222112111121222122111121111221221211222222122112121121211111111111111111", "positions_angstrom": [[6.169, 8.598, 8.825], [1.178, 2.135, 16.329], [9.562, 2.939, 10.395], [9.025, 9.348, 9.87], [7.956, 6.021, 12.78], [3.147, 6.063, 7.066], [10.548, 5.278, 9.994], [7.966, 6.501, 6.322], [5.472, 7.909, 10.103], [5.437, 7.628, 11.672], [9.124, 7.089, 13.226], [3.481, 0.656, 8.486], [7.677, 5.093, 14.027], [1.668, 5.991, 7.756], [5.191, 9.071, 12.368], [1.436, 3.488, 6.457], [1.079, 6.414, 14.272], [1.192, 0.535, 16.067], [7.749, 8.847, 9.016], [2.343, 4.528, 16.872], [1.711, 0.344, 14.489], [3.737, 6.064, 14.396], [9.06, 3.06, 6.802], [9.16, 4.525, 7.447], [2.323, 1.757, 8.673], [9.695, 4.466, 11.004], [3.93, 5.299, 12.904], [9.91, 8.167, 12.287], [2.502, 4.258, 5.444], [5.231, 5.897, 5.666], [0.176, 6.977, 9.712], [2.359, 5.035, 12.51], [0.892, 1.212, 9.195], [1.892, 6.64, 9.236], [1.921, 9.764, 13.304], [1.055, 3.736, 16.223], [6.396, 6.218, 6.81], [2.518, 7.146, 14.566], [6.425, 4.864, 7.747], [9.197, 1.808, 7.836], [6.733, 6.997, 12.34], [5.918, 7.503, 7.665], [6.14, 3.351, 7.17], [2.119, 2.193, 7.121], [5.834, 2.175, 8.24], [2.92, 2.825, 9.663], [3.899, 4.96, 6.093], [2.906, -0.1, 12.145], [10.445, 3.09, 5.862], [4.702, 3.563, 6.421], [10.373, 4.384, 12.517], [5.065, 0.763, 10.641], [8.249, 5.1, 11.43], [1.222, 3.899, 14.586], [4.834, 4.055, 12.874], [4.566, 0.106, 12.082], [5.114, 0.777, 13.433], [10.434, 8.678, 9.429], [7.493, 2.953, 6.287], [2.556, 7.492, 16.118], [4.259, 6.574, 11.936], [0.322, 7.218, 11.363], [10.233, -0.06, 16.382], [9.209, 6.753, 8.654], [0.376, 6.528, 6.835], [5.028, 0.92, 8.904], [9.044, 0.478, 9.977], [9.854, 1.72, 9.318], [5.696, 10.062, 8.404], [9.309, 6.097, 7.205], [1.32, 4.409, 7.817], [1.057, 4.975, 13.43], [7.9, 9.759, 22.509], [7.836, 8.545, 18.529], [2.647, 2.024, 24.275], [6.151, 3.395, 22.8], [7.902, 3.153, 18.694], [1.103, 8.223, 18.532], [4.402, 5.979, 23.902], [2.73, 8.402, 20.618], [2.65, 3.394, 22.802], [6.047, 9.56, 18.778], [9.65, 8.645, 22.802], [6.087, 8.404, 20.592], [6.153, 4.833, 24.326], [7.977, 1.837, 20.232], [0.837, 7.123, 20.246], [7.899, 7.233, 22.318], [0.902, 5.98, 23.902], [0.897, 7.232, 22.318], [9.65, 7.275, 24.275], [4.281, 5.574, 18.71], [2.704, 9.524, 18.766], [6.152, 10.084, 24.325], [2.599, 4.373, 19.084], [6.429, 0.62, 19.999], [0.865, 5.656, 18.76], [9.611, 3.216, 20.707], [2.647, 7.274, 24.277], [6.588, 10.143, 16.881], [2.649, 8.644, 22.804], [7.902, 5.98, 23.902], [4.395, 7.232, 22.319], [9.668, 8.327, 20.707], [0.9, 0.731, 23.9], [0.9, 9.758, 22.512], [0.739, 1.761, 20.244], [6.241, 5.91, 20.224], [4.414, 8.172, 18.453], [10.175, 4.523, 16.684], [0.896, 1.982, 22.316], [9.583, 5.861, 20.408], [0.858, 3.138, 18.804], [9.627, 4.429, 18.978], [8.002, 7.183, 20.088], [9.65, 10.083, 24.326], [4.394, 1.982, 22.316], [6.169, 4.392, 18.874], [0.902, 4.509, 22.513], [2.651, 10.082, 24.326], [2.712, 3.05, 20.665], [6.148, 2.025, 24.271], [2.623, 5.846, 20.511], [4.396, 6.974, 20.238], [2.653, 4.832, 24.327], [4.401, 0.731, 23.9], [9.648, 2.025, 24.271], [4.401, 4.508, 22.512], [6.148, 7.274, 24.274], [9.651, 3.396, 22.8], [4.376, 0.248, 18.759], [7.901, 0.731, 23.898], [4.4, 9.758, 22.512], [9.59, 0.777, 19.8], [4.389, 3.093, 18.667], [6.15, 8.646, 22.801], [4.424, 1.755, 20.122], [7.896, 1.984, 22.315], [6.086, 3.1, 20.633], [8.574, 9.393, 16.572], [9.652, 4.834, 24.326], [8.066, 5.716, 18.396], [7.901, 4.511, 22.51], [6.116, 7.443, 15.765], [7.126, 2.602, 12.531], [8.771, 8.932, 11.438], [8.007, 9.631, 14.704], [2.272, 0.554, 19.992], [5.985, 4.775, 16.872], [0.438, 9.251, 12.956], [2.8, 8.474, 13.751], [4.478, 6.409, 16.706], [4.316, 2.645, 15.537], [5.987, 9.469, 14.778], [2.303, -0.151, 16.985], [4.272, 4.986, 9.671], [9.23, 7.546, 16.323], [0.628, 6.772, 16.904], [1.891, 2.363, 11.967], [7.72, 5.893, 16.055]]}, "notes_on_the_results": {"known_limit": "Where our DFT code holds a lanthanide's 4f shell in the core, it uses pslibrary's PAW files with an added f projector. That projector was set by agreement with VASP, so a repeat in VASP isn't wholly independent. "}, "run_times": ["melt and quench of 2 cells with the learned potential PET-MAD, 64 runs (160 atoms): 2,003 to 4,885 s each on 4 vCPUs (AMD EPYC, Intel Xeon).", "r²SCAN relaxation in our DFT code, 125 runs (160 atoms): 117 to 984 s each on 16 vCPUs (AMD EPYC, Intel Xeon).", "HSE06 single point in our DFT code, 4 runs (160 atoms): 508 to 634 s each on 16 vCPUs (AMD EPYC)."]}